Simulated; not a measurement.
{"material": "amorphous SiO₂/largely crystalline HfO₂ with an oxide layer of 50% Mg and 50% Ti", "family": "dipole layers between amorphous silica and largely crystalline hafnia", "design": {"dopant": "Mg", "codopant": "Ti", "share": 50}, "added_cations_1e14_per_cm2": {"Mg": 3.63, "Ti": 3.63}, "method": "Learned potentials made this structure. NEP89 quenched the two films, and PET-MAD relaxed them, and then, with every mass set to 25 u, melted the middle of the stack at 5000 K, held it at 3200 K for 4.5 ps, cooled it to 1400 K in 9 ps and then to 100 K, and relaxed it. r²SCAN at 500 eV (PAW, Γ point, dipole correction) then relaxed it for up to 12 steps, towards 0.12 eV/Å. Atoms tagged 0 stayed where the potentials put them, and those tagged 2 moved as one body. The undoped stacks' and crystalline oxides' values were calculated beforehand in the DFT code, with the same PAW files. A threshold shift is the vacuum step of a blank, which is the same stack with a layer of HfO₂, less this stack's.", "check_against_measurements": "This method missed its check: for six elements, differences between mean shifts were 0.32 V off, where 0.25 was allowed and predicting no change gives 0.44. That supports a large change's direction, and not its size. The other quantities are unchecked. Measured with Ti alone, in other stacks: about +0.25 V for 1 nm of its oxide (Maeng et al., Applied Physics Letters 96, 082905, 2010).", "limits": "There is no silicon channel, gate metal or fixed charge, and the layer was put at the interface by hand. The potentials have no explicit long-range electrostatics. PET-MAD's energies favour large dipoles more than r²SCAN's do, so it probably exaggerates differences between layers. The slab's free faces can set its gap. The melt's height is fixed by an assumed volume for each oxide, which the added thickness mostly repeats.", "note": "This is one small glass. Its step scatters from glass to glass by 0.6 to 1.2 V, depending on the layer, so only the mean of many is a prediction. A state's shares are as the DFT code divides it among the atoms, and another division would give other shares.", "zero_of_the_shifts": "The blank only adds HfO₂ to HfO₂, which should shift nothing, yet its vacuum step lies 0.26 ± 0.05 V from that of the stack with no layer, for an unknown cause. So the zero of these shifts is unsure by about that much, and those from the blank were mostly more negative than the measured ones. This layer's mean shift is negative from the blank and positive from the stack with no layer, so the calculation doesn't show which way it moves a threshold.", "threshold_shift_of_all_cells_V": {"mean": -0.203, "standard_error": 0.084, "cells": 128, "mean_from_the_stack_with_no_layer": 0.062}, "r2SCAN": {"vacuum_step_hafnia_less_silica_eV": -1.224, "slab_gap_eV": 3.443, "highest_filled_state_shares": {"Si": 0.01, "O": 0.94, "Hf": 0.01, "Ti": 0.02, "Mg": 0.01}, "lowest_empty_state_shares": {"Si": 0.0, "O": 0.24, "Hf": 0.04, "Ti": 0.72, "Mg": 0.0}, "threshold_shift_V": -0.609, "largest_force_left_eV_per_angstrom": 0.092, "dopants": {"Mg": {"effective_coordination_number": 4.55, "oxygen_bond_angstrom": 2.029, "share_of_its_oxygens_on_Si": 0.44, "share_of_its_oxygens_on_Hf": 0.44}, "Ti": {"effective_coordination_number": 4.15, "oxygen_bond_angstrom": 1.85, "share_of_its_oxygens_on_Si": 0.28, "share_of_its_oxygens_on_Hf": 0.56}}, "Si_O_Si_bridges": 44, "oxygens_on_one_Si": 8, "O_O_bonds": 0}, "structure_from_the_learned_potentials": {"cell_angstrom": [10.5, 10.5, 29.0], "elements": "Si O O O O Si O Si O O O O O O O O Si O O O O Si Si O Si Si Si Si O O O O O O O O O Si O O O Si Si O O O Si O Si Si Si Si O O Si O O O O O O O Si Si O O Si Si O Si O O Hf O O O Hf O O Hf O Hf Hf Hf O O O Hf Hf Hf O O O O O O O O O O O Hf O Hf Hf O O O Hf Hf O Hf O Hf O O O O O Hf Hf O O O O O Hf O O O O Hf Hf O Hf O O O O O O O Hf Hf O Ti O O O O Ti Mg Mg Mg Mg O O O Ti O O O Ti O", "tags": "11111001100110100000000001110111011111111100100110011011011010110000000121211111112121121212121212212222112111111121222221222111221221112222122211111111111111111111", "positions_angstrom": [[1.592, 9.377, 11.519], [5.934, 4.322, 11.723], [8.264, 9.77, 13.3], [2.146, 7.928, 11.128], [4.265, 0.265, 10.69], [8.188, 0.898, 7.076], [1.486, 5.811, 5.427], [3.791, 0.74, 12.188], [1.344, 6.837, 14.624], [5.612, 6.841, 7.424], [10.018, 4.666, 8.686], [8.422, 3.457, 10.717], [0.928, 5.954, 12.282], [2.063, 1.444, 8.047], [8.714, 9.18, 10.659], [3.98, 1.221, 6.098], [5.26, 0.381, 6.669], [0.76, 6.857, 7.742], [5.217, 0.581, 8.27], [10.128, 4.132, 6.18], [8.543, 2.496, 7.403], [6.962, 6.324, 8.222], [1.515, 7.2, 6.336], [6.756, 0.891, 6.264], [4.861, 9.972, 9.378], [2.168, 6.316, 11.323], [9.667, 2.38, 10.913], [8.244, 8.977, 14.724], [9.312, 0.175, 6.102], [0.387, 2.989, 11.822], [8.136, 5.736, 12.064], [8.007, 7.408, 14.344], [3.102, 7.544, 6.55], [0.166, 9.426, 12.271], [2.945, 2.152, 12.077], [2.081, 2.611, 16.204], [6.237, 9.361, 9.966], [0.835, 5.467, 13.817], [1.561, 10.351, 10.232], [10.371, 1.742, 9.548], [6.852, 5.488, 9.638], [4.964, 5.296, 12.666], [1.259, 4.335, 6.14], [4.125, 8.691, 8.685], [1.772, 5.658, 9.912], [7.865, 5.227, 7.357], [2.407, 1.551, 6.417], [10.01, 5.017, 14.478], [7.433, 6.135, 13.513], [0.943, 5.465, 8.564], [9.067, 4.085, 7.435], [7.721, 9.158, 9.386], [6.123, 6.055, 16.24], [0.387, 9.993, 7.966], [9.158, 10.0, 11.983], [7.396, 4.769, 14.419], [1.448, 0.438, 5.721], [9.077, 1.088, 11.697], [4.799, 2.835, 15.8], [7.754, 7.709, 8.655], [1.259, 1.456, 13.89], [8.077, 10.421, 8.421], [7.369, 4.731, 11.01], [1.592, 2.659, 12.876], [0.643, 8.482, 5.784], [5.111, 9.277, 6.345], [0.287, 9.986, 6.343], [4.492, 8.036, 7.228], [2.027, 2.975, 5.683], [0.948, 0.635, 8.967], [1.867, 4.512, 7.644], [4.653, 4.63, 14.102], [8.424, 9.635, 22.034], [8.63, 0.83, 17.987], [4.543, 9.628, 23.521], [6.008, 2.552, 19.651], [10.039, 0.849, 19.408], [0.684, 6.231, 19.572], [7.297, 2.762, 16.022], [2.26, 5.995, 18.164], [6.012, 7.969, 17.767], [4.823, 7.933, 19.491], [0.589, 0.873, 23.131], [2.2, 9.68, 18.145], [7.309, 0.886, 21.751], [8.649, 6.113, 19.844], [6.001, 9.656, 19.612], [5.841, 0.881, 23.145], [7.292, 6.139, 18.054], [3.181, 6.119, 22.04], [3.432, 9.593, 19.888], [1.734, 9.621, 23.559], [7.299, 9.752, 15.804], [4.544, 6.122, 23.522], [3.443, 6.156, 19.863], [1.736, 6.118, 23.559], [0.914, 7.792, 17.502], [6.989, 6.134, 23.573], [1.739, 2.62, 23.558], [0.706, 9.545, 19.503], [4.594, 4.378, 21.557], [0.592, 7.872, 23.136], [4.59, 0.876, 21.559], [0.591, 4.371, 23.135], [2.167, 2.633, 18.251], [6.118, 0.868, 17.687], [4.546, 2.63, 23.514], [6.18, 4.248, 17.83], [7.43, 2.575, 18.136], [9.96, 7.845, 19.392], [3.393, 0.832, 18.004], [4.836, 0.867, 19.422], [8.691, 2.692, 19.819], [10.037, 4.43, 19.357], [9.836, 0.885, 21.548], [3.481, 2.568, 19.934], [9.841, 7.88, 21.552], [4.594, 7.871, 21.562], [9.794, 9.635, 23.506], [5.84, 4.381, 23.147], [8.427, 6.134, 22.04], [1.942, 9.71, 15.831], [7.312, 7.883, 21.754], [6.989, 2.632, 23.567], [6.986, 9.632, 23.564], [8.678, 9.591, 19.851], [4.88, 4.3, 19.476], [3.477, 7.96, 17.916], [2.063, 0.871, 21.743], [9.795, 6.129, 23.513], [8.692, 4.476, 17.75], [8.425, 2.635, 22.036], [3.18, 9.622, 22.042], [0.883, 0.827, 17.737], [7.385, 9.643, 18.034], [0.988, 4.414, 17.9], [9.838, 4.383, 21.551], [2.067, 7.87, 21.75], [7.311, 4.388, 21.756], [2.063, 4.37, 21.745], [0.667, 2.593, 19.621], [9.797, 2.631, 23.508], [5.842, 7.878, 23.149], [3.179, 2.623, 22.037], [5.954, 6.133, 19.561], [6.006, 4.151, 15.673], [8.567, 7.843, 17.883], [9.781, 9.001, 15.333], [4.664, 0.642, 13.543], [2.694, 9.993, 12.563], [0.853, 1.358, 15.731], [6.011, 1.183, 15.633], [8.937, 3.848, 15.479], [3.438, 9.822, 14.427], [3.211, 4.008, 15.328], [3.606, 5.784, 11.868], [1.867, 4.083, 13.748], [9.892, 2.181, 15.763], [0.833, 8.204, 15.697], [4.489, 8.439, 15.171], [3.46, 4.257, 18.103], [3.242, 5.987, 16.303], [4.646, 7.238, 16.365], [5.917, 6.571, 13.037]]}, "structure_after_r2SCAN": {"cell_angstrom": [10.5, 10.5, 29.0], "elements": "Si O O O O Si O Si O O O O O O O O Si O O O O Si Si O Si Si Si Si O O O O O O O O O Si O O O Si Si O O O Si O Si Si Si Si O O Si O O O O O O O Si Si O O Si Si O Si O O Hf O O O Hf O O Hf O Hf Hf Hf O O O Hf Hf Hf O O O O O O O O O O O Hf O Hf Hf O O O Hf Hf O Hf O Hf O O O O O Hf Hf O O O O O Hf O O O O Hf Hf O Hf O O O O O O O Hf Hf O Ti O O O O Ti Mg Mg Mg Mg O O O Ti O O O Ti O", "tags": "11111001100110100000000001110111011111111100100110011011011010110000000121211111112121121212121212212222112111111121222221222111221221112222122211111111111111111111", "positions_angstrom": [[1.499, 9.326, 11.505], [5.819, 4.168, 11.555], [8.071, 9.614, 13.115], [2.029, 7.855, 11.186], [4.241, 0.233, 10.688], [8.188, 0.898, 7.076], [1.486, 5.811, 5.427], [3.733, 0.651, 12.181], [1.167, 6.687, 14.39], [5.612, 6.841, 7.424], [10.018, 4.666, 8.686], [8.304, 3.335, 10.567], [0.768, 5.757, 12.124], [2.063, 1.444, 8.047], [8.768, 9.126, 10.57], [3.98, 1.221, 6.098], [5.26, 0.381, 6.669], [0.76, 6.857, 7.742], [5.217, 0.581, 8.27], [10.128, 4.132, 6.18], [8.543, 2.496, 7.403], [6.962, 6.324, 8.222], [1.515, 7.2, 6.336], [6.756, 0.891, 6.264], [4.861, 9.972, 9.378], [2.071, 6.24, 11.311], [9.569, 2.304, 10.808], [8.06, 8.792, 14.518], [9.312, 0.175, 6.102], [0.309, 2.948, 11.65], [8.053, 5.567, 11.957], [7.939, 7.201, 14.194], [3.102, 7.544, 6.55], [0.089, 9.377, 12.284], [2.888, 2.058, 12.083], [1.878, 2.239, 15.904], [6.245, 9.374, 9.97], [0.664, 5.28, 13.662], [1.513, 10.331, 10.243], [10.3, 1.685, 9.466], [6.777, 5.458, 9.589], [4.857, 5.108, 12.535], [1.259, 4.335, 6.14], [4.125, 8.691, 8.685], [1.823, 5.654, 9.855], [7.865, 5.227, 7.357], [2.407, 1.551, 6.417], [9.861, 4.831, 14.37], [7.335, 5.921, 13.398], [0.943, 5.465, 8.564], [9.067, 4.085, 7.435], [7.715, 9.155, 9.361], [5.864, 5.723, 15.959], [0.387, 9.993, 7.966], [9.096, 9.939, 11.918], [7.276, 4.526, 14.243], [1.448, 0.438, 5.721], [9.008, 1.03, 11.648], [4.591, 2.543, 15.599], [7.754, 7.709, 8.655], [0.957, 1.282, 13.612], [8.077, 10.421, 8.421], [7.268, 4.605, 10.894], [1.446, 2.53, 12.735], [0.643, 8.482, 5.784], [5.111, 9.277, 6.345], [0.287, 9.986, 6.343], [4.492, 8.036, 7.228], [2.027, 2.975, 5.683], [0.948, 0.635, 8.967], [1.867, 4.512, 7.644], [4.515, 4.326, 13.898], [8.126, 9.273, 21.693], [8.361, 0.471, 17.665], [4.246, 9.266, 23.179], [5.724, 2.196, 19.331], [9.76, 0.503, 19.081], [0.391, 5.884, 19.216], [7.088, 2.417, 15.702], [1.981, 5.644, 17.84], [5.744, 7.624, 17.458], [4.54, 7.582, 19.163], [0.292, 0.512, 22.79], [1.93, 9.342, 17.872], [7.011, 0.524, 21.41], [8.358, 5.76, 19.511], [5.709, 9.308, 19.297], [5.543, 0.519, 22.804], [7.035, 5.808, 17.76], [2.884, 5.757, 21.699], [3.145, 9.237, 19.567], [1.437, 9.259, 23.217], [7.012, 9.47, 15.545], [4.246, 5.761, 23.181], [3.149, 5.806, 19.523], [1.438, 5.757, 23.218], [0.643, 7.514, 17.205], [6.691, 5.773, 23.231], [1.441, 2.258, 23.217], [0.417, 9.204, 19.214], [4.296, 4.017, 21.216], [0.294, 7.51, 22.794], [4.292, 0.514, 21.218], [0.293, 4.01, 22.793], [1.891, 2.28, 17.948], [5.846, 0.528, 17.371], [4.249, 2.269, 23.172], [5.954, 3.911, 17.545], [7.148, 2.198, 17.808], [9.684, 7.51, 19.061], [3.132, 0.474, 17.678], [4.562, 0.521, 19.093], [8.401, 2.352, 19.472], [9.758, 4.076, 19.018], [9.539, 0.524, 21.206], [3.197, 2.214, 19.599], [9.543, 7.518, 21.21], [4.296, 7.509, 21.221], [9.496, 9.273, 23.164], [5.543, 4.019, 22.806], [8.129, 5.773, 21.699], [1.761, 9.429, 15.581], [7.014, 7.521, 21.413], [6.692, 2.271, 23.226], [6.689, 9.271, 23.223], [8.382, 9.232, 19.516], [4.61, 3.946, 19.144], [3.205, 7.62, 17.585], [1.765, 0.509, 21.402], [9.497, 5.768, 23.172], [8.452, 4.159, 17.401], [8.127, 2.274, 21.695], [2.882, 9.26, 21.7], [0.621, 0.484, 17.449], [7.1, 9.3, 17.734], [0.728, 4.051, 17.579], [9.541, 4.021, 21.21], [1.77, 7.508, 21.409], [7.014, 4.026, 21.415], [1.766, 4.009, 21.404], [0.38, 2.248, 19.31], [9.499, 2.269, 23.166], [5.545, 7.517, 22.808], [2.882, 2.261, 21.695], [5.659, 5.79, 19.236], [5.81, 3.827, 15.411], [8.302, 7.502, 17.548], [9.572, 8.965, 15.151], [4.602, 0.473, 13.541], [2.63, 9.923, 12.518], [0.59, 1.044, 15.445], [5.778, 0.882, 15.267], [8.764, 3.608, 15.314], [3.324, 9.577, 14.327], [3.032, 3.72, 15.167], [3.494, 5.689, 11.845], [1.707, 3.921, 13.63], [9.664, 1.912, 15.576], [0.578, 8.013, 15.437], [4.293, 8.063, 14.836], [3.198, 3.907, 17.763], [2.975, 5.647, 15.996], [4.386, 6.89, 16.064], [5.819, 6.358, 12.941]]}, "run_times": ["melt and quench of 2 cells with the learned potential PET-MAD, 64 runs (164 atoms): 3,174 to 5,339 s each on 4 vCPUs (AMD EPYC, Intel Xeon).", "r²SCAN relaxation, 128 runs (164 atoms): 105 to 850 s each on 16 vCPUs (AMD EPYC, Intel Xeon).", "HSE06 single point, 4 runs (164 atoms): 424 to 1,184 s each on 16 vCPUs (AMD EPYC, Intel Xeon)."]}